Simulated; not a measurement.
{"defect": "a vacancy of O", "passivant": "2 F", "place": "0.8 Å into the amorphous Al₂SiO₅ from interface 1, the Ga face, (0001), of GaN under Al₂SiO₅", "stack": "Al₂SiO₅ on GaN(0001)", "series": ["the passivants of one O vacancy (at O160, a vacancy of O) in a stack of Al₂SiO₅ on GaN(0001), by the passivant"], "model": "The clean cell has 275 atoms and is 11.5 × 11.5 Å in the plane. It repeats 13 Å of GaN and 11 Å of amorphous Al₂SiO₅, with no vacuum. The cell is a periodic stack of 13 Å of GaN(0001), at its own r²SCAN lattice in the plane, and 11 Å of amorphous Al₂SiO₅, of about 2.8 g/cm³. The channel's two faces have 14 Ga–O, 7 N–Al, 5 N–Si, 3 N–H and 1 Ga–H bonds. The film has just enough oxygen to close every shell. The learned potentials NEP89 and PET-MAD melted the film and cooled it over about 110 ps, with restraints that kept the faces' chosen bonds, the layers and a small dipole, and kept it from crystallising. It was chosen from several such quenches for a clean gap and a weak field in the channel, in r²SCAN. r²SCAN made and undid 12 defects in it, to let it settle, and relaxed its atoms and its period. A real interface has many local structures, and this is only one model.", "method": "Plane-wave PAW DFT in our DFT code, with waves that fade out about a cutoff of 510 eV and end at 561, the one k-point (¼, ¼, ¼) and 0.01 eV of Gaussian smearing. The meta-GGA r²SCAN and the screened hybrid HSE06 each relaxed all the atoms, at a fixed lattice. The learned potential PET-MAD, which knows no charge, relaxed 56 starts of the bare defect and 108 with the passivant, and proposed their forms. Rough neutral single points, and then the relaxed states' orbitals, suggested which charges could be stable with the Fermi level between about -0.8 and 4.8 eV on HSE06's scale below. No charge past ±4 was tried, nor past ±2 in a cell that differs from the clean one only by an O atom or an added H. r²SCAN relaxed the likeliest forms, and any that were built by rule, with the charge +2, +1 or 0 when bare and +4, +3, +2, +1 or 0 with the passivant. In each charge that the bare defect or the passivated one held, it also relaxed any new form among the lowest two that another learned potential found from those forms and 32 or more distortions. For the bare and the passivated defect that search had two rounds, whose starts and forms are counted together, repeats included. The second had more and other distortions, and handed up to twice as many forms to r²SCAN. The search also started again from lower forms that other searches of this cell had reached. HSE06 relaxed the lowest of them, and further starts. Each charge's lowest state was then solved again with a free spin and a search for lower electronic states. A charge counts only if it stays at the defect, and its periodic images are removed by this study's own solution of Komsa and Pasquarello's model for layered dielectrics. The single points are only of the charges that HSE06 holds. So small a cell can't show a shallow level. A layer's band edges are calculated apart, in the same functional on a k-mesh, and lined up by the potential at its inner atoms. They are the bulk material's, and lack a thin layer's confinement, though a monolayer's are those of the lone sheet. A crystal's have r²SCAN's shift from spin–orbit coupling, which nothing else has, and a glass's lie in the tails of its bands. No energy has vibrations or temperature.", "known_errors": "Against 10 measured activation energies of H₂'s reaction with dangling bonds and of the H's loss, with zero-point terms, HSE06 was 0.35 eV off on average (16% of their size). That missed our marks, but beat predicting no change between like cases. The others' mean misses were: HISS 0.36 eV (17%), r²SCAN 0.39 eV (18%). At the Si and Ge of a channel, its barriers counted from H₂ in the gas were on average 0.33 eV too low (21%), and its energies to free an H atom 0.48 eV too high (18%). Some of the measured barriers count from H₂ dissolved in the oxide, which could move that first error by 0.1 eV (6%) either way. Those are all in Si, SiGe, SiC or SiO₂, and no other material's, passivant's or step's energy was checked. r²SCAN's anharmonic X–H stretches were on average 2.6% from 12 measured ones, some of them on free surfaces. That failed our check, as it did no better between like cases than predicting no change. Against 10 measured levels of dangling bonds at Si and SiC under SiO₂, HSE06 was 0.58 eV off on average (28% of the gap). That failed our check, as it did no better between like cases than predicting no change. On Si its +1/0 levels were on average 0.31 eV too low (28%), and its 0/−1 levels 0.13 eV too high (12%). On SiC those of a C adatom over a second-layer C, which may not be the measured centre, were 2.01 eV too high (62%). On the hollow site, which was tried afterwards, its +1/0 level was 0.43 eV too low (13%), and its 0/−1 level 0.92 eV too high (28%). Against 46 measured levels of main-group defects in bulk crystals, placed in the middle of such stacks' channels, HSE06 gave a value for 43, and was 0.13 eV off on average (7% of the gap). That missed our marks, but beat predicting no change between like cases. Against 24 measured levels of transition metals placed likewise, HSE06 was 0.18 eV off on average (13% of the gap). That passed our check. Against 9 measured levels in insulators, which are less surely assigned, HSE06 gave a value for 7, and was 0.54 eV off on average (8% of the insulator's calculated gap), mostly too low. That missed our marks, but beat predicting no change between like cases. Against 36 measured valence offsets at insulators, HSE06 was 0.73 eV off on average (36% of their size), mostly too low. That missed our marks, but beat predicting no change between like cases. HSE06's isotropic hyperfine couplings were a median of 22% from 9 measured ones. That missed our marks, but beat predicting no change between like cases. A 4×4 k-mesh moved r²SCAN's formation energies of seven defects by up to 0.03 eV (about 1%) in a stack on Si that is 12 Å wide, and a Si vacancy's by 0.18 eV (about 5%) in one of 11 Å. The search for forms had one round unless the method says two, and it can miss a lower one, above all in a glass. After one round, a harder search put some charge over 0.1 eV lower in r²SCAN in 18 of 70 random defects, by 0.55 eV on average (19% of those formation energies) and up to 1.3. After two, a third round did so in 8 of 50 others, by 0.47 eV on average (23% of those formation energies) and up to 1.0. A state with fewer than two unpaired electrons had our DFT code's light search for lower electronic states, and its standard one lowered none of 180 such states. In 139 defects, VASP's r²SCAN levels on the same structures differed by 0.02 eV on average (0.8% of the first layer's HSE06 gap). In 73 cases drawn at random, a wider search from another seed found a passivated form over 0.1 eV lower in r²SCAN for 21, by up to 3.44 eV (74% of its binding energy). In 69 cases, VASP's r²SCAN binding energy on the same structures differed by 0.03 eV on average (0.5%).", "notes": ["The lone interstitial: In HSE06's charge −1 it brings the new bonds O191–Si205, Al208–F276, O217–Al222 and Al229–F276. Charge +1 is lower in part of the gap, with holes in a new bond between two of the stack's anions beside the F.", "Bare: No vacancy was annealed. An ionic glass can close up around an ionised one, so charge +2 may reach lower forms, which would raise its levels. In two bulk cells of amorphous IGZO, anneals gained 0.5 to 0.9 eV, though much of that may have been the glass's own ageing.", "Bare: The defect may have further levels in its own layer's wider gap, since a charge whose orbital lies in the bands of GaN can't be kept on it here.", "With the passivant: In HSE06's charge +2 the stack's own anions have bonded to each other (O196–O270), which takes two holes. A level that makes such a bond may be the stack's own, and the search reaches it beside only some defects.", "With the passivant: The defect may have further levels in its own layer's wider gap, since a charge whose orbital lies in the bands of GaN can't be kept on it here.", "With the passivant: A level within about 1 eV of an edge of amorphous Al₂SiO₅ may be that of a carrier which the glass traps by itself, beside the defect."], "conventions": "Edges, levels and orbitals count from each functional's own valence edge of GaN, where that layer comes nearest to the bare defect, though a lone interstitial inside that layer counts from the edge at its own place. A built-in field makes that edge vary with depth, which moves any energy that changes the charge. A binding energy is what it takes to remove the passivant, and a reaction energy is negative where passivation gives energy off. An energy at an edge or at mid-gap has the Fermi level there in GaN, and each defect in its lowest held charge. Atoms keep their numbers in the clean stack, added ones follow those, and z runs across the layers. Each near atom is at its periodic image nearest the defect, so a bond may cross the cell's edge. An IAO charge is an atom's charge in our DFT code's intrinsic atomic orbitals.", "band_edges_eV": {"HSE06": {"GaN": {"valence": 0.0, "conduction": 3.21}, "amorphous Al₂SiO₅": {"valence": -0.8, "conduction": 4.92}}, "HISS": {"GaN": {"valence": 0.0, "conduction": 4.06}, "amorphous Al₂SiO₅": {"valence": -1.04, "conduction": 5.72}}, "TASK": {"GaN": {"valence": 0.0, "conduction": 3.11}, "amorphous Al₂SiO₅": {"valence": -0.63, "conduction": 5.88}}, "r²SCAN": {"GaN": {"valence": 0.0, "conduction": 2.36}, "amorphous Al₂SiO₅": {"valence": -0.52, "conduction": 4.1}}, "G₀W₀ from HSE06, in the bulk crystal, on HSE06's scale, with no like correction to the defect's levels": {"known_error": "G₀W₀'s edges aren't shown to be better than the hybrids'. It has no vertex terms or vibrations, its gap of Si is 1.41 eV, or 26% over the 1.12 measured at room temperature, and a start from r²SCAN made seven crystals' gaps 6 to 15% narrower.", "GaN": {"valence": -0.8, "conduction": 3.11}}}, "binding_energy_eV": {"against 2 free F atoms": {"with both in charge +2": {"HSE06": 5.29, "HISS": 5.34}, "with both in charge +1": {"HSE06": 7.52, "HISS": 7.52, "r²SCAN": 8.23}, "with both in charge 0": {"HSE06": 10.23, "HISS": 10.45, "r²SCAN": 10.84}, "at the valence edge": {"HSE06": 5.29, "HISS": 5.34, "r²SCAN": 6.84}, "at mid-gap": {"HSE06": 8.22, "HISS": 8.29, "r²SCAN": 9.2}, "at the conduction edge": {"HSE06": 10.23, "HISS": 10.45, "r²SCAN": 10.84}}, "against 2 separate atoms of interstitial F, as found at one place 2.7 Å into the amorphous Al₂SiO₅": {"at the valence edge, with that as the fluoride ion": {"HSE06": 1.93}, "at mid-gap, with that as the fluoride ion": {"HSE06": 1.65}, "at the conduction edge, with that as the fluoride ion": {"HSE06": 0.44, "r²SCAN": 1.01}}}, "reaction_energy_at_mid-gap_eV": {"exchanging atoms with F₂ molecules": {"HSE06": -6.67, "HISS": -7.0, "r²SCAN": -7.49}, "from 2 HF, giving off H₂": {"HSE06": -0.86, "HISS": -0.91, "r²SCAN": -1.86}}, "effect on the gap of GaN": {"bare, it has a deep level in the gap; with the passivant, it has a deep level in the gap": ["HSE06", "HISS"], "bare, it has a deep level in the gap; with the passivant, it is neutral across the gap": ["TASK", "r²SCAN"]}, "lowest_held_charges_as_the_Fermi_level_rises_through_that_gap": {"bare": {"HSE06": ["+2", "+1", "0"], "HISS": ["+2", "+1", "0"], "TASK": ["+2", "+1", "0"], "r²SCAN": ["+2", "+1", "0"]}, "passivated": {"HSE06": ["+2", "0"], "HISS": ["+2", "0"], "TASK": ["0"], "r²SCAN": ["0"]}}, "charge_transition_levels_eV": {"bare": {"+2/+1": {"HSE06": 2.48, "HISS": 2.94, "TASK": 1.88, "r²SCAN": 1.81}, "+1/0": {"HSE06": 2.73, "HISS": 3.28, "TASK": 2.22, "r²SCAN": 2.19}}, "passivated": {"+2/+1, which are never the lowest together in HSE06": {"HSE06": 0.26, "HISS": 0.76, "TASK": -0.92}, "+2/0": {"HSE06": 0.14, "HISS": 0.55, "TASK": -0.85}, "+1/0, which are never the lowest together in HSE06": {"HSE06": 0.02, "HISS": 0.35, "TASK": -0.77, "r²SCAN": -0.42}}}, "agreement_of_the_functionals": {"spread_of_the_binding_energy_at_mid-gap": "0.98 eV, or 12% of HSE06's binding energy", "all_give_the_reaction_with_the_elements_one_sign": true}, "bare_at_mid-gap_in_HSE06": [{"charge": "+2", "net_spin_moment_mu_B": 0, "atoms": [{"atom": "Al192", "bonds_angstrom": {"O197": 1.702, "O155": 1.774, "O159": 1.798, "O214": 1.86}, "bond_angles_degrees": [100.7, 108.7, 109.0, 110.1, 112.7, 114.8], "iao_charge": 1.36, "iao_charge_in_the_clean_stack": 1.37}, {"atom": "Ga145", "bonds_angstrom": {"N131": 1.87, "N130": 1.873, "N127": 1.875}, "bond_angles_degrees": [117.2, 118.5, 119.5], "iao_charge": 0.96, "iao_charge_in_the_clean_stack": 0.92}, {"atom": "Al212", "bonds_angstrom": {"O247": 1.671, "O249": 1.77, "O164": 1.821, "O161": 1.834}, "bond_angles_degrees": [94.9, 102.3, 107.6, 110.7, 111.3, 129.0], "iao_charge": 1.36, "iao_charge_in_the_clean_stack": 1.32}, {"atom": "O247", "bonds_angstrom": {"Al170": 1.662, "Al212": 1.671}, "bond_angles_degrees": [147.5], "iao_charge": -0.96, "iao_charge_in_the_clean_stack": -0.92}, {"atom": "Al265", "bonds_angstrom": {"O244": 1.724, "O201": 1.729, "O161": 1.823, "O157": 1.879}, "bond_angles_degrees": [95.0, 103.5, 107.5, 113.4, 116.3, 120.2], "iao_charge": 1.38, "iao_charge_in_the_clean_stack": 1.38}], "distances_across_the_defect_angstrom": {"Ga145–Al212": 4.04, "Al192–Ga145": 4.21, "Al192–Al212": 5.13}, "new_bonds_angstrom": {"O157–Al265": 1.88, "Al192–O214": 1.86}, "broken_bonds_angstrom": {"O247–Al265": 3.34}, "largest_move_of_a_host_atom_angstrom": {"within 5 Å": 1.19, "beyond": 0.58}, "localised_orbitals": [{"eV": 3.86, "spin": "both", "filling": 0.0, "share_on_the_near_atoms": 0.47, "largest_shares": {"Ga145": 0.24, "N127": 0.05, "N130": 0.04, "N131": 0.04}}], "included_correction_for_periodic_images_eV": 0.45}], "passivated_in_HSE06": [{"charge": "+2", "net_spin_moment_mu_B": 0, "atoms": [{"atom": "F276", "bonds_angstrom": {"Al212": 1.864, "Ga145": 1.891}, "bond_angles_degrees": [128.4], "iao_charge": -0.47}, {"atom": "F277", "bonds_angstrom": {"Al174": 1.806, "Al172": 1.831}, "bond_angles_degrees": [116.9], "iao_charge": -0.48}, {"atom": "Al192", "bonds_angstrom": {"O197": 1.694, "O155": 1.752, "O159": 1.785, "O214": 1.864}, "bond_angles_degrees": [99.4, 102.9, 111.4, 111.9, 113.1, 116.5], "iao_charge": 1.36, "iao_charge_in_the_clean_stack": 1.37}, {"atom": "Ga145", "bonds_angstrom": {"F276": 1.891, "N131": 1.905, "N127": 1.911, "N130": 1.914}, "bond_angles_degrees": [96.7, 106.8, 108.5, 113.8, 114.0, 115.1], "iao_charge": 0.98, "iao_charge_in_the_clean_stack": 0.92}, {"atom": "Al212", "bonds_angstrom": {"O249": 1.752, "O164": 1.783, "O161": 1.829, "F276": 1.864, "O247": 1.988}, "iao_charge": 1.36, "iao_charge_in_the_clean_stack": 1.32}, {"atom": "O171", "bonds_angstrom": {"Si179": 1.621, "Al253": 1.737}, "bond_angles_degrees": [135.8], "iao_charge": -0.9, "iao_charge_in_the_clean_stack": -0.88}, {"atom": "Al174", "bonds_angstrom": {"F277": 1.806, "O266": 1.821, "O211": 1.908, "O250": 1.986, "O270": 1.986}, "iao_charge": 1.38, "iao_charge_in_the_clean_stack": 1.35}], "distances_across_the_defect_angstrom": {"Ga145–Al212": 3.38, "Al192–Ga145": 3.99, "Al192–Al212": 4.62}, "new_bonds_angstrom": {"Ga145–F276": 1.89, "Al172–F277": 1.83, "Al174–F277": 1.81, "Al192–O214": 1.86, "O196–O270": 1.44, "Al212–F276": 1.86}, "broken_bonds_angstrom": {"O171–Al174": 2.64}, "largest_move_of_a_host_atom_angstrom": {"within 5 Å": 1.12, "beyond": 0.44}, "included_correction_for_periodic_images_eV": 0.55}, {"charge": "+1", "net_spin_moment_mu_B": 1, "atoms": [{"atom": "F276", "bonds_angstrom": {"Ga145": 1.877, "Al212": 1.886}, "bond_angles_degrees": [128.2], "iao_charge": -0.47}, {"atom": "F277", "bonds_angstrom": {"Al174": 1.813, "Al172": 1.836}, "bond_angles_degrees": [110.2], "iao_charge": -0.49}, {"atom": "Al192", "bonds_angstrom": {"O197": 1.696, "O155": 1.764, "O159": 1.797, "O214": 1.873}, "bond_angles_degrees": [98.8, 104.5, 106.1, 111.7, 115.5, 119.0], "iao_charge": 1.36, "iao_charge_in_the_clean_stack": 1.37}, {"atom": "Ga145", "bonds_angstrom": {"F276": 1.877, "N131": 1.907, "N127": 1.913, "N130": 1.916}, "bond_angles_degrees": [97.4, 106.6, 109.0, 113.6, 113.9, 114.7], "iao_charge": 0.98, "iao_charge_in_the_clean_stack": 0.92}, {"atom": "Al212", "bonds_angstrom": {"O249": 1.758, "O164": 1.787, "O161": 1.843, "F276": 1.886, "O247": 1.889}, "iao_charge": 1.36, "iao_charge_in_the_clean_stack": 1.32}, {"atom": "O270", "bonds_angstrom": {"Al174": 1.922, "Al172": 1.989, "Al232": 2.001}, "bond_angles_degrees": [94.9, 99.8, 139.1], "iao_charge": -0.59, "iao_charge_in_the_clean_stack": -0.94}, {"atom": "O182", "bonds_angstrom": {"Al195": 1.742, "Al232": 1.749}, "bond_angles_degrees": [142.3], "iao_charge": -0.74, "iao_charge_in_the_clean_stack": -0.93}, {"atom": "O171", "bonds_angstrom": {"Si179": 1.663, "Al253": 1.731}, "bond_angles_degrees": [137.3], "iao_charge": -0.9, "iao_charge_in_the_clean_stack": -0.88}], "distances_across_the_defect_angstrom": {"Ga145–Al212": 3.38, "Al192–Ga145": 3.98, "Al192–Al212": 4.62}, "new_bonds_angstrom": {"Ga145–F276": 1.88, "Al172–F277": 1.84, "Al174–F277": 1.81, "Al192–O214": 1.87, "Al212–F276": 1.89, "Al232–O270": 2.0}, "broken_bonds_angstrom": {"O171–Al174": 2.72}, "largest_move_of_a_host_atom_angstrom": {"within 5 Å": 1.1, "beyond": 0.25}, "hirshfeld_spins": {"O270": 0.56, "O182": 0.36}, "hyperfine_couplings_MHz": [{"atom": "O270", "isotope": "O-17", "isotropic": -44.8, "principal_values": [-242.2, 53.4, 54.5]}, {"atom": "O182", "isotope": "O-17", "isotropic": -49.2, "principal_values": [-180.6, 16.0, 17.1]}, {"atom": "F277", "isotope": "F-19", "isotropic": -34.1, "principal_values": [-44.0, -41.2, -17.1]}, {"atom": "Al174", "isotope": "Al-27", "isotropic": -21.3, "principal_values": [-22.3, -21.8, -19.7]}], "localised_orbitals": [{"eV": 1.17, "spin": "down", "filling": 0.0, "share_on_the_near_atoms": 0.89, "largest_shares": {"O270": 0.52, "O182": 0.34}}], "included_correction_for_periodic_images_eV": 0.18}, {"charge": "0", "net_spin_moment_mu_B": 0, "atoms": [{"atom": "F276", "bonds_angstrom": {"Al212": 1.874, "Ga145": 1.874}, "bond_angles_degrees": [126.7], "iao_charge": -0.47}, {"atom": "F277", "bonds_angstrom": {"Al174": 1.8, "Al172": 1.851}, "bond_angles_degrees": [101.3], "iao_charge": -0.5}, {"atom": "Al192", "bonds_angstrom": {"O197": 1.698, "O155": 1.77, "O159": 1.798, "O214": 1.867}, "bond_angles_degrees": [99.6, 102.6, 105.6, 113.0, 116.7, 118.1], "iao_charge": 1.36, "iao_charge_in_the_clean_stack": 1.37}, {"atom": "Ga145", "bonds_angstrom": {"F276": 1.874, "N131": 1.906, "N127": 1.915, "N130": 1.915}, "bond_angles_degrees": [98.8, 105.2, 108.4, 114.1, 114.2, 114.3], "iao_charge": 0.98, "iao_charge_in_the_clean_stack": 0.92}, {"atom": "Al212", "bonds_angstrom": {"O249": 1.752, "O164": 1.788, "O161": 1.856, "O247": 1.868, "F276": 1.874}, "iao_charge": 1.36, "iao_charge_in_the_clean_stack": 1.32}, {"atom": "O154", "bonds_angstrom": {"Si238": 1.571, "Ga139": 1.811}, "bond_angles_degrees": [161.9], "iao_charge": -0.87, "iao_charge_in_the_clean_stack": -0.85}, {"atom": "Al235", "bonds_angstrom": {"O157": 1.708, "O203": 1.78, "O153": 1.797, "O185": 1.808}, "bond_angles_degrees": [97.9, 107.4, 107.8, 109.1, 111.4, 122.2], "iao_charge": 1.34, "iao_charge_in_the_clean_stack": 1.32}, {"atom": "O171", "bonds_angstrom": {"Si179": 1.623, "Al253": 1.738}, "bond_angles_degrees": [146.7], "iao_charge": -0.9, "iao_charge_in_the_clean_stack": -0.88}], "distances_across_the_defect_angstrom": {"Ga145–Al212": 3.35, "Al192–Ga145": 4.06, "Al192–Al212": 4.66}, "new_bonds_angstrom": {"Ga145–F276": 1.87, "Al172–F277": 1.85, "Al174–F277": 1.8, "Al181–O200": 2.07, "Al192–O214": 1.87, "O196–Al243": 2.23, "O198–Al246": 2.15, "Al212–F276": 1.87, "Al232–O270": 1.93}, "broken_bonds_angstrom": {"O154–Al235": 2.91, "O171–Al174": 2.9}, "largest_move_of_a_host_atom_angstrom": {"within 5 Å": 1.21, "beyond": 0.82}, "included_correction_for_periodic_images_eV": -0.02, "near_atoms_angstrom": {"F276": [-0.48, 0.8, -0.74], "O249": [0.6, 1.3, 1.46], "O197": [-1.35, -0.78, 1.53], "F277": [1.09, -1.38, 1.44], "Al212": [0.09, 2.35, 0.15], "Al192": [-1.43, -2.05, 0.41], "O159": [0.08, -2.52, -0.45], "Ga145": [-0.57, 0.54, -2.6], "O163": [2.94, 0.01, -0.55], "O164": [1.65, 2.54, -0.72], "N130": [0.76, -0.78, -2.99], "O155": [-2.84, -1.7, -0.6], "Al172": [1.49, -3.04, 0.73], "O161": [-1.31, 3.25, -0.67], "N127": [-2.36, 0.01, -3.04], "Al174": [1.48, -1.64, 3.18], "N131": [-0.11, 2.3, -3.16], "O211": [2.03, 0.18, 3.34], "O247": [-0.06, 3.82, 1.29], "O151": [2.91, -2.79, -0.45], "O214": [-1.71, -3.48, 1.57], "O266": [-0.22, -1.64, 3.9], "O270": [2.23, -3.13, 2.42], "O182": [4.04, -1.39, 1.8], "O153": [4.56, 2.26, -0.54], "O185": [-5.1, 2.17, 1.72], "O157": [-4.6, 3.88, -0.52], "O154": [3.69, 5.08, -0.68], "O171": [1.08, -3.75, 5.14], "O203": [4.71, 4.3, 1.6], "Al235": [-5.84, 3.26, 0.49], "Si238": [3.83, 5.47, 0.84], "Ga139": [3.82, 5.12, -2.48], "Si179": [0.3, -5.12, 4.74], "Al253": [2.51, -3.05, 5.83]}}], "higher_forms_with_the_passivant": {"charge +1": {"HSE06": [{"eV_higher": 0.25, "net_spin_moment_mu_B": 1, "new_bonds_angstrom": {"Ga145–F276": 1.87, "Al172–F277": 1.76, "Al174–O251": 2.08, "Al192–O214": 1.86, "Al195–F277": 2.19, "Al212–F276": 1.89}, "broken_bonds_angstrom": {"Al184–O251": 2.57}}], "r²SCAN": [{"eV_higher": 0.36, "net_spin_moment_mu_B": 1, "new_bonds_angstrom": {"Ga145–F276": 1.87, "Al172–F277": 1.77, "Al174–O251": 2.11, "Al192–O214": 1.86, "Al212–F276": 1.9}, "broken_bonds_angstrom": {"Al184–O251": 2.59}}]}, "charge 0": {"r²SCAN": [{"eV_higher": 0.18, "net_spin_moment_mu_B": 0, "new_bonds_angstrom": {"Ga145–F276": 1.87, "Al172–F277": 1.85, "Al174–F277": 1.83, "Al192–O214": 1.89, "O198–Al246": 2.11, "Al212–F276": 1.87, "Al232–O270": 1.9}, "broken_bonds_angstrom": {"O154–Al235": 2.88, "Al174–O211": 2.74}}, {"eV_higher": 0.34, "net_spin_moment_mu_B": 0, "new_bonds_angstrom": {"Ga145–F276": 1.91, "O171–Al230": 2.21, "Al172–F277": 1.89, "Al174–F277": 1.81, "O191–Si205": 2.0, "Al192–F276": 1.82, "Al232–O270": 1.91}, "broken_bonds_angstrom": {"O171–Al174": 2.93, "O191–Al230": 2.35, "O239–Si269": 2.5, "Al246–O260": 2.62}}, {"eV_higher": 0.73, "net_spin_moment_mu_B": 0, "new_bonds_angstrom": {"Ga145–F276": 1.97, "Ga145–F277": 1.95, "Al192–O214": 2.23, "Al192–F276": 1.8, "Al212–F277": 1.84}}, {"eV_higher": 1.34, "net_spin_moment_mu_B": 0, "new_bonds_angstrom": {"Ga141–F277": 1.98, "Ga145–F276": 1.92, "Ga145–F277": 2.05, "Al192–F276": 1.8}}]}}, "charges_tried_and_not_held_with_the_passivant": {"r²SCAN": {"+4": "a hole lay in the stack's own filled states, wholly or in part", "+3": "a hole lay in the stack's own filled states, wholly or in part", "+2": "a hole lay in the stack's own filled states, wholly or in part"}}, "run_times": ["r²SCAN relaxation in our DFT code, 39 runs (274 to 276 atoms): 105 to 1,069 s each on 16 vCPUs (AMD EPYC, AMD EPYC 9755, Intel Xeon, Intel Xeon 6975P-C).", "search of the defect's forms with the learned potential PET-MAD, 7 runs (274 to 276 atoms): 197 to 1,143 s each on 16 vCPUs (AMD EPYC, Intel Xeon).", "r²SCAN single point with a search for lower states in our DFT code, 6 runs (274 to 276 atoms): 134 to 393 s each on 16 vCPUs (AMD EPYC, AMD EPYC 9755, Intel Xeon).", "r²SCAN rough single points on the proposed forms in our DFT code, 23 runs (274 to 276 atoms): 54 to 446 s each on 16 vCPUs (AMD EPYC, AMD EPYC 9755, AMD EPYC 9R45, Intel Xeon, Intel Xeon 6975P-C).", "relaxations with a learned potential, and not DFT, 14 runs (274 to 276 atoms): 7 to 23 s each on one shared H100.", "HSE06 relaxation in our DFT code, 7 runs (274 to 276 atoms): 405 to 3,369 s each on 16 vCPUs (AMD EPYC, Intel Xeon, Intel Xeon 6975P-C).", "HSE06 single point with a search for lower states in our DFT code (275 atoms): 43 s on one H200.", "HSE06 relaxation in our DFT code, 3 runs (274 to 276 atoms): 668 to 1,067 s each on 32 vCPUs (AMD EPYC, Intel Xeon).", "HSE06 single point with a search for lower states in our DFT code, 3 runs (274 atoms): 639 to 1,022 s each on 32 vCPUs (AMD EPYC).", "r²SCAN relaxation in our DFT code, 31 runs (275 to 276 atoms): 13 to 35 s each on one H100.", "r²SCAN single point with a search for lower states in our DFT code, 3 runs (276 atoms): 13 to 17 s each on one H100.", "HSE06 relaxation in our DFT code, 5 runs (276 atoms): 18 to 54 s each on one H100.", "HSE06 single point with a search for lower states in our DFT code, 7 runs (276 atoms): 39 to 52 s each on one H100.", "HISS single point with a search for lower states in our DFT code, 3 runs (274 atoms): 932 to 1,502 s each on 32 vCPUs (AMD EPYC, Intel Xeon).", "HISS single point with a search for lower states in our DFT code, 4 runs (275 to 276 atoms): 55 to 75 s each on one H100.", "TASK single point with a search for lower states in our DFT code, 4 runs (274 to 275 atoms): 131 to 632 s each on 16 vCPUs (AMD EPYC, Intel Xeon).", "TASK single point with a search for lower states in our DFT code, 3 runs (276 atoms): 13 to 19 s each on one H100."]}